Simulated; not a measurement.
{"formula": "Y5PtTe4", "space_group": "I4/mmm", "property": "optical response and colour of a metal", "method": {"name": "r²SCAN+rVV10", "program": "dft", "known_error": "In our tests on 21 metals, its reflectance near 633 nm missed the measured one by 4 percentage points in the median, but by 19 to 28 in copper, TiN and AuAl₂, and in an earlier test by 38 in VN."}, "notes": ["The spectrum is that of independent particles, without local fields or spin–orbit coupling. The free electrons' damping isn't calculated, but taken as 0.1 eV. The transitions between bands are smeared by 0.1 eV, and their lifetimes, which would smooth peaks and dips, are left out.", "A reflectance is a flat surface's at normal incidence, and the colour is that of its mirror reflection in daylight. They and ε are means over polarisations. The film is free-standing and has that mean ε, and the sunlight is AM1.5G. The sphere is far smaller than the wavelength, and a value for a range is a mean over photon energy. The dip is the lowest clear local minimum from 390 to 750 nm, and its place is only rough.", "The lowest plasmon is taken as the first energy at which ε₁ rises through zero with an ε₂ under 2, or under 5 if that zero is sharp. The strongest peak of energy loss can lie far higher. Over 8 eV ε₁ often grazes zero, so the plasmon can be many eV wide, and another zero could have counted. Its energy hasn't been tested against measurement."], "values": {"unscreened_plasma_energy_of_free_electrons_eV": 2.99, "least_unscreened_plasma_energy_over_polarisations_eV": 1.34, "polarisation_of_plasmon_and_onset": "across c", "lowest_plasmon_eV": 15.4, "interband_onset_eV": null, "reflectance_percent": {"450 nm": 30, "550 nm": 22, "633 nm": 20, "650 nm": 22}, "permittivity_at_633_nm": {"ε1": 2.5, "ε2": 4.0}, "dip_in_reflectance": {"wavelength_nm": 610, "reflectance_percent": 19}, "interband_ε2": {"0.5 eV": 48, "0.75 eV": 24, "1 eV": 14, "1.25 eV": 9.0, "1.5 eV": 6.3, "2 eV": 3.7, "3 eV": 7.1, "5 eV": 9.5}, "colour_CIELAB": {"L*": 54, "a*": 1, "b*": -12, "C*": 12}, "sunlight_absorbed_by_an_opaque_piece_percent": 58, "daylight_through_a_10_nm_film_percent": 62, "width_of_hyperbolic_range_eV": 0.0, "absorption_of_a_small_sphere_in_water_um2_per_um3": {"400 to 700 nm": 13, "700 to 1350 nm": 16}, "mean_interband_ε2_from_800_to_2500_nm": 18}, "structure": {"cell": {"a": 4.252, "c": 30.949}, "sites": [["Y", "2a", 0, 0, 0], ["Y", "4e", 0, 0, 0.2096], ["Y", "4e", 0, 0, 0.4138], ["Pt", "2b", 0, 0, 0.5], ["Te", "4e", 0, 0, 0.1051], ["Te", "4e", 0, 0, 0.3092]], "relaxed_in": "r²SCAN+rVV10", "starting_structure": "a calculated one from the Alexandria database"}, "ground_state": {"method": "r²SCAN+rVV10", "program": "dft", "energy_above_hull_meV_per_atom": 85, "magnetic_order": "none"}, "notes_on_the_results": {"notes": ["The free electrons' plasma energy is 2.99 eV (3.5 across c and 1.3 along c). The plasmon is given for light polarised across c, where the crystal conducts best. That polarisation's ε₁ first rises through zero at 1.81 eV, but with an ε₂ of 3.2 that is too damped to count as a plasmon. With such a loss a zero counts only if its width is under a fifth of its energy, and this one's width is 0.58 eV. The lowest zero that is sharp, or has little loss, is the plasmon at 15.40 eV.", "Up to 8 eV, the mean ε₂ of the transitions between bands has a local peak of 10 at 4.8 eV. For light polarised across c, the ε₂ of the transitions between bands is already over 1 at 0.3 eV, the lowest energy that is looked at, so no onset is given. A clear window, in which it stays under 1 just above the plasmon, is looked for only where the plasmon lies under 5 eV.", "At 633 nm, by axis, ε is 1.6 + 2.9i across c and 4.1 + 6.3i along c. Depending on the polarisation, it reflects 16% across c and 28% along c, a contrast of 12 points.", "Between 0.5 and 5 eV, a small sphere of it in water absorbs with its most prominent peak at 1.59 eV, where its cross-section for each volume is 32 μm² per μm³ and ε is −2.8 + 3.8i for the polarisation that absorbs most. The sphere's plasmon needs ε₁ near −3.5 and a small ε₂.", "From 4.96 eV to 6.18 eV, ε₁ is negative for one polarisation and positive for another, and that is the widest of several such stretches. But to count as hyperbolic it has to be larger in size than ε₂ in both, and no such range is 0.05 eV wide. Within that stretch it comes nearest at 5.36 eV, where ε is 3.5 + 8.7i across c and −2.5 + 9.3i along c."]}, "run_times": {"this_property": ["r²SCAN+rVV10 single point with independent-particle optics (10 atoms, 200 k-points, 177 bands, k·p interpolation between the k-points): 1.8 min on 4 vCPUs (AMD EPYC)."]}}